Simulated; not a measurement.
{"formula": "Zn6VO4(PO4)3", "space_group": "P1", "property": "band gap under pressure", "method": {"name": "r²SCAN, from cells of slightly less and more volume with the shape and atoms relaxed, at 0 K", "program": "dft", "known_error": "In our tests of r²SCAN on nine mostly stiff crystals without moments, the gap's dE/d ln V was on average 1.0 eV from the measured one and its dE/dP 7 meV per GPa, though a soft crystal's error per GPa can be many times that."}, "notes": ["The remaining notes are on the crystal's structure and ground state.", "In our tests on thirteen oxides of pentavalent V, the gap in r²SCAN was from 13% narrower than the measured one to 30% wider, and more often wider."], "caution": "Some of these results are doubtful; see the notes after them.", "values": {"gap_slope_with_pressure_meV_per_GPa": -3.1, "gap_slope_with_log_volume_eV": 0.1, "least_direct_gap_slope_with_log_volume_eV": 0.15, "hydrostatic_bulk_modulus_GPa": 33.2}, "structure": {"cell": {"a": 5.323, "b": 8.305, "c": 8.361, "alpha": 74.06, "beta": 71.95, "gamma": 89.96}, "sites": [["Zn", "1a", 0, 0, 0], ["Zn", "1a", 0.0181, 0.466, 0.6331], ["Zn", "1a", 0.3714, 0.9214, 0.2596], ["Zn", "1a", 0.5797, 0.5081, 0.9887], ["Zn", "1a", 0.9057, 0.9586, 0.627], ["Zn", "1a", 0.9702, 0.4393, 0.2464], ["V", "1a", 0.3995, 0.2421, 0.39], ["P", "1a", 0.1358, 0.6871, 0.8657], ["P", "1a", 0.5656, 0.1793, 0.8752], ["P", "1a", 0.8088, 0.7451, 0.3808], ["O", "1a", 0.0413, 0.8613, 0.2231], ["O", "1a", 0.0338, 0.8656, 0.8357], ["O", "1a", 0.1657, 0.6335, 0.7027], ["O", "1a", 0.2455, 0.0415, 0.4345], ["O", "1a", 0.2663, 0.3151, 0.5611], ["O", "1a", 0.2661, 0.1815, 0.9314], ["O", "1a", 0.3289, 0.3766, 0.2096], ["O", "1a", 0.3839, 0.6917, 0.9183], ["O", "1a", 0.5739, 0.7372, 0.3154], ["O", "1a", 0.6366, 0.0666, 0.0383], ["O", "1a", 0.6896, 0.1185, 0.7163], ["O", "1a", 0.6938, 0.3622, 0.8342], ["O", "1a", 0.7308, 0.2409, 0.3341], ["O", "1a", 0.7538, 0.8056, 0.5417], ["O", "1a", 0.9083, 0.5656, 0.4214], ["O", "1a", 0.9125, 0.5653, 0.0258]], "relaxed_in": "r²SCAN", "starting_structure": "a calculated one from the Materials Project"}, "ground_state": {"method": "r²SCAN", "program": "dft", "energy_above_hull_meV_per_atom": 5, "band_gap_eV": 3.81, "magnetic_order": "none"}, "notes_on_the_results": {"notes": ["With 2% less and more volume (steps of 0.02 in ln V), and the shape and atoms relaxed, the pressure changes by +0.69 and −0.64 GPa, which is a bulk modulus of 33.2 GPa. Each 1% of volume changes a by 0.18%, b by 0.50% and c by 0.29%, and the angles too.", "The r²SCAN gap changes by −4 meV when squeezed and by 0 meV when stretched, so dE/d ln V is 0.10 eV and dE/dP is −3.1 meV per GPa. The two sides differ, so that slope is rough.", "The least direct gap changes by −5 meV when squeezed and by +1 meV when stretched, so its dE/d ln V is 0.15 eV and its dE/dP is −4.6 meV per GPa. The two sides differ, so that slope is rough.", "A slope of under 1 eV in the volume is within the method's error, so even its sign is unsure."]}, "run_times": {"this_property": ["r²SCAN relaxation in a fixed cell, 11 runs (26 atoms, 128 k-points): from 43 s (2 steps) to 1.7 min (6 steps) on 16 vCPUs (AMD EPYC), summing to 14 min.", "r²SCAN single point with band energies, 3 runs (26 atoms, 36 k-points, bands at 73 k-points): 22 to 25 s each on 16 vCPUs (AMD EPYC), summing to 71 s.", "Together these used 4.0 vCPU-hours."]}}